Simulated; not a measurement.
{"material": "amorphous SiO₂/largely crystalline HfO₂ with an oxide layer of 50% Ce and 50% Y", "family": "dipole layers between amorphous silica and largely crystalline hafnia", "design": {"dopant": "Y", "codopant": "Ce", "share": 50}, "added_cations_1e14_per_cm2": {"Ce": 3.63, "Y": 3.63}, "method": "Learned potentials made this structure. NEP89 quenched the two films, and PET-MAD relaxed them, and then, with every mass set to 25 u, melted the middle of the stack at 5000 K, held it at 3200 K for 4.5 ps, cooled it to 1400 K in 9 ps and then to 100 K, and relaxed it. r²SCAN at 500 eV (PAW, Γ point, dipole correction) then relaxed it for up to 12 steps, towards 0.12 eV/Å. Atoms tagged 0 stayed where the potentials put them, and those tagged 2 moved as one body. The undoped stacks' and crystalline oxides' values were calculated beforehand in the DFT code, with the same PAW files. A threshold shift is the vacuum step of a blank, which is the same stack with a layer of HfO₂, less this stack's.", "check_against_measurements": "This method missed its check: for six elements, differences between mean shifts were 0.32 V off, where 0.25 was allowed and predicting no change gives 0.44. That supports a large change's direction, and not its size. The other quantities are unchecked. No measured shift was compared for Ce. Measured with Y alone, in other stacks: −0.14 V for 0.1 nm of its oxide, and −0.22 V for 0.7 nm (Zheng et al., IEEE Transactions on Electron Devices, 2022).", "limits": "There is no silicon channel, gate metal or fixed charge, and the layer was put at the interface by hand. The potentials have no explicit long-range electrostatics. PET-MAD's energies favour large dipoles more than r²SCAN's do, so it probably exaggerates differences between layers. The slab's free faces can set its gap. The melt's height is fixed by an assumed volume for each oxide, which the added thickness mostly repeats.", "note": "This is one small glass. Its step scatters from glass to glass by 0.6 to 1.2 V, depending on the layer, so only the mean of many is a prediction. A state's shares are as the DFT code divides it among the atoms, and another division would give other shares.", "zero_of_the_shifts": "The blank only adds HfO₂ to HfO₂, which should shift nothing, yet its vacuum step lies 0.26 ± 0.05 V from that of the stack with no layer, for an unknown cause. So the zero of these shifts is unsure by about that much, and those from the blank were mostly more negative than the measured ones.", "threshold_shift_of_all_cells_V": {"mean": -0.413, "standard_error": 0.062, "cells": 125, "mean_from_the_stack_with_no_layer": -0.145}, "left_out_of_the_mean_because": "the gap was under 0.2 eV", "r2SCAN": {"vacuum_step_hafnia_less_silica_eV": -2.234, "slab_gap_eV": 0.035, "highest_filled_state_shares": {"O": 0.95, "Si": 0.04, "Hf": 0.0, "Y": 0.0, "Ce": 0.0}, "lowest_empty_state_shares": {"O": 0.05, "Si": 0.0, "Hf": 0.0, "Y": 0.0, "Ce": 0.94}, "threshold_shift_V": 0.554, "largest_force_left_eV_per_angstrom": 0.063, "dopants": {"Ce": {"effective_coordination_number": 4.75, "oxygen_bond_angstrom": 2.22, "share_of_its_oxygens_on_Si": 0.5, "share_of_its_oxygens_on_Hf": 0.5}, "Y": {"effective_coordination_number": 5.29, "oxygen_bond_angstrom": 2.275, "share_of_its_oxygens_on_Si": 0.47, "share_of_its_oxygens_on_Hf": 0.47}}, "Si_O_Si_bridges": 39, "oxygens_on_one_Si": 18, "O_O_bonds": 0}, "structure_from_the_learned_potentials": {"cell_angstrom": [10.5, 10.5, 29.0], "elements": "O O Si O O Si O Si Si O O O Si O O O O O O O O O O Si O O O O O Si Si O Si Si O O O O Si O O O O Si Si O Si Si Si O O Si Si O Si O O O Si O O O Si O Si O O Si O O O Si O O Hf O O O Hf O Hf O O O O O O Hf O O Hf O O O O O Hf O Hf O Hf O Hf O Hf Hf O Hf Hf Hf O Hf O O Hf O O Hf O Hf O Hf O O O O O O O O Hf Hf O Hf O O O O Hf O Hf O O O Y Ce Ce O O Y O O Y O O O O O Y O O O O Ce Ce O", "tags": "1011100100000111101111000110011001011110001000101000001011010010000110101212212112111221121111211222112222122221212121221122122111121112222112121111111111111111111111", "positions_angstrom": [[7.202, 7.059, 11.857], [4.267, 9.809, 8.665], [2.674, 1.612, 11.498], [9.135, 5.636, 12.914], [1.228, 2.329, 11.51], [1.011, 0.326, 6.618], [6.202, 9.382, 6.745], [9.38, 8.695, 14.544], [4.406, 6.244, 7.086], [1.91, 1.123, 5.516], [3.037, 5.492, 7.477], [6.726, 3.792, 5.057], [10.164, 8.204, 6.505], [3.417, 5.808, 10.662], [8.34, 9.97, 14.801], [0.3, 9.506, 14.815], [0.954, 4.816, 11.535], [7.624, 4.59, 7.475], [2.606, 8.699, 10.087], [4.991, 6.203, 13.238], [3.519, 2.21, 14.839], [2.663, 0.847, 10.093], [8.337, 10.475, 7.735], [10.288, 6.881, 9.046], [7.386, 8.302, 8.784], [1.98, 4.003, 9.245], [9.322, 8.204, 12.983], [5.408, 3.419, 7.339], [9.9, 5.67, 8.041], [1.959, 6.323, 16.923], [5.946, 7.413, 12.831], [10.489, 1.35, 7.323], [3.357, 1.663, 6.043], [1.929, 5.261, 10.304], [8.288, 2.269, 6.403], [9.165, 3.32, 11.197], [2.291, 5.382, 15.709], [2.649, 0.644, 12.813], [8.834, 6.948, 12.002], [9.252, 4.658, 5.553], [2.946, 2.609, 7.324], [0.332, 9.541, 5.892], [6.393, 8.066, 14.253], [2.288, 4.052, 7.652], [7.985, 3.82, 6.085], [8.599, 2.178, 9.039], [7.862, 2.812, 10.357], [4.647, 9.438, 7.124], [2.72, 10.032, 9.212], [0.233, 6.815, 5.87], [1.908, 10.267, 7.842], [6.268, 4.406, 8.328], [8.918, 1.454, 7.642], [4.84, 5.424, 5.721], [3.696, 0.813, 14.046], [10.433, 8.205, 8.119], [1.503, 7.825, 16.617], [6.742, 3.915, 9.788], [7.622, 9.087, 7.398], [1.269, 6.508, 9.542], [4.16, 0.255, 6.271], [5.475, 5.844, 8.295], [0.135, 3.464, 11.948], [4.175, 7.852, 6.877], [10.364, 5.351, 6.508], [8.543, 8.26, 6.346], [1.026, 4.237, 6.651], [5.588, 2.182, 12.353], [10.367, 3.148, 13.527], [4.233, 2.712, 5.127], [8.18, 2.496, 15.182], [5.255, 3.833, 5.742], [3.247, 9.71, 17.998], [6.89, 0.832, 23.883], [7.234, 2.605, 19.847], [6.894, 4.332, 23.893], [1.639, 0.83, 23.883], [8.37, 0.818, 20.151], [2.935, 9.573, 23.514], [0.564, 0.8, 20.288], [7.247, 6.052, 19.798], [9.66, 2.58, 22.124], [5.811, 0.834, 20.216], [3.108, 0.805, 20.003], [5.862, 2.647, 18.356], [9.332, 7.832, 23.935], [6.938, 6.079, 21.931], [4.634, 4.296, 18.516], [3.09, 4.386, 19.886], [6.935, 9.582, 21.926], [1.913, 6.135, 19.876], [8.635, 2.518, 18.262], [0.656, 9.85, 18.115], [8.308, 7.847, 19.794], [6.94, 2.589, 21.929], [0.818, 5.866, 18.076], [9.816, 4.226, 18.449], [1.687, 6.076, 21.931], [2.937, 2.576, 23.517], [6.891, 7.833, 23.884], [7.243, 9.584, 19.822], [8.352, 4.317, 20.016], [8.187, 9.579, 23.509], [4.407, 9.575, 22.124], [0.273, 0.83, 22.409], [8.188, 2.578, 23.513], [1.026, 1.193, 16.002], [8.188, 6.079, 23.516], [2.936, 6.074, 23.518], [0.272, 7.829, 22.41], [4.08, 7.826, 23.941], [4.634, 0.86, 18.492], [4.085, 4.324, 23.943], [10.251, 4.132, 16.417], [5.521, 7.826, 22.413], [0.594, 7.811, 20.129], [4.41, 6.077, 22.13], [9.777, 0.889, 18.688], [1.639, 7.826, 23.886], [0.276, 4.33, 22.414], [5.836, 4.313, 20.291], [1.944, 9.6, 19.754], [9.332, 0.827, 23.934], [9.659, 9.58, 22.118], [3.297, 2.507, 18.131], [4.08, 0.821, 23.936], [1.69, 2.586, 21.93], [5.256, 0.861, 13.422], [0.682, 2.558, 18.368], [3.112, 7.886, 19.956], [4.628, 7.864, 18.548], [5.526, 4.329, 22.417], [5.456, 0.842, 16.516], [2.022, 2.571, 19.837], [5.981, 3.341, 13.353], [4.412, 2.579, 22.13], [1.686, 9.577, 21.927], [9.335, 4.327, 23.937], [5.521, 0.827, 22.411], [0.555, 4.412, 20.23], [1.804, 9.829, 16.212], [1.643, 4.329, 23.892], [4.498, 4.188, 16.511], [9.66, 6.079, 22.127], [4.998, 6.018, 15.337], [6.22, 9.531, 15.775], [8.847, 4.645, 14.839], [6.908, 4.944, 15.513], [4.129, 2.38, 11.585], [9.796, 1.245, 14.606], [8.628, 5.935, 18.145], [5.072, 8.453, 11.896], [2.13, 3.154, 16.226], [9.152, 7.575, 15.716], [3.215, 6.253, 18.024], [9.448, 6.978, 10.475], [5.844, 9.55, 18.344], [5.755, 6.068, 18.406], [5.967, 2.808, 15.448], [6.859, 1.894, 11.307], [4.958, 7.881, 16.515], [5.827, 7.851, 20.274], [3.456, 10.046, 15.048], [4.459, 7.587, 10.165], [9.67, 7.836, 17.948], [8.528, 9.82, 18.07]]}, "structure_after_r2SCAN": {"cell_angstrom": [10.5, 10.5, 29.0], "elements": "O O Si O O Si O Si Si O O O Si O O O O O O O O O O Si O O O O O Si Si O Si Si O O O O Si O O O O Si Si O Si Si Si O O Si Si O Si O O O Si O O O Si O Si O O Si O O O Si O O Hf O O O Hf O Hf O O O O O O Hf O O Hf O O O O O Hf O Hf O Hf O Hf O Hf Hf O Hf Hf Hf O Hf O O Hf O O Hf O Hf O Hf O O O O O O O O Hf Hf O Hf O O O O Hf O Hf O O O Y Ce Ce O O Y O O Y O O O O O Y O O O O Ce Ce O", "tags": "1011100100000111101111000110011001011110001000101000001011010010000110101212212112111221121111211222112222122221212121221122122111121112222112121111111111111111111111", "positions_angstrom": [[7.418, 7.426, 11.774], [4.267, 9.809, 8.665], [2.716, 1.741, 11.371], [9.285, 5.938, 12.874], [1.255, 2.421, 11.477], [1.011, 0.326, 6.618], [6.202, 9.382, 6.745], [9.588, 9.065, 14.373], [4.406, 6.244, 7.086], [1.91, 1.123, 5.516], [3.037, 5.492, 7.477], [6.726, 3.792, 5.057], [10.164, 8.204, 6.505], [3.419, 5.736, 10.65], [8.483, 10.292, 14.565], [0.471, 9.908, 14.704], [0.96, 4.923, 11.492], [7.624, 4.59, 7.475], [2.566, 8.799, 10.156], [4.964, 6.878, 12.636], [3.533, 2.508, 14.653], [2.671, 0.947, 9.998], [8.337, 10.475, 7.735], [10.288, 6.881, 9.046], [7.386, 8.302, 8.784], [1.953, 3.989, 9.237], [9.586, 8.509, 12.843], [5.408, 3.419, 7.339], [9.9, 5.67, 8.041], [2.282, 6.749, 16.668], [6.111, 8.022, 12.472], [10.489, 1.35, 7.323], [3.357, 1.663, 6.043], [1.931, 5.278, 10.242], [8.288, 2.269, 6.403], [9.202, 3.416, 11.168], [2.591, 5.84, 15.421], [2.788, 0.793, 12.698], [9.004, 7.234, 11.961], [9.252, 4.658, 5.553], [2.946, 2.609, 7.324], [0.332, 9.541, 5.892], [6.43, 8.445, 13.989], [2.288, 4.052, 7.652], [7.985, 3.82, 6.085], [8.599, 2.178, 9.039], [7.911, 2.884, 10.323], [4.647, 9.438, 7.124], [2.735, 10.078, 9.201], [0.233, 6.815, 5.87], [1.908, 10.267, 7.842], [6.268, 4.406, 8.328], [8.918, 1.454, 7.642], [4.84, 5.424, 5.721], [3.814, 1.11, 13.907], [10.433, 8.205, 8.119], [1.763, 8.233, 16.376], [6.775, 3.974, 9.792], [7.622, 9.087, 7.398], [1.313, 6.531, 9.467], [4.16, 0.255, 6.271], [5.475, 5.844, 8.295], [0.173, 3.568, 11.891], [4.175, 7.852, 6.877], [10.364, 5.351, 6.508], [8.543, 8.26, 6.346], [1.026, 4.237, 6.651], [5.613, 2.436, 12.178], [10.45, 3.379, 13.485], [4.233, 2.712, 5.127], [8.25, 2.93, 15.103], [5.255, 3.833, 5.742], [3.617, 10.11, 17.77], [7.345, 1.267, 23.613], [7.633, 3.019, 19.56], [7.348, 4.767, 23.623], [2.094, 1.265, 23.614], [8.798, 1.241, 19.879], [3.39, 10.008, 23.245], [1.001, 1.245, 20.019], [7.624, 6.46, 19.525], [10.115, 3.015, 21.854], [6.245, 1.254, 19.924], [3.537, 1.224, 19.77], [6.248, 3.077, 18.053], [9.787, 8.267, 23.666], [7.393, 6.514, 21.662], [5.014, 4.715, 18.212], [3.504, 4.82, 19.598], [7.39, 10.017, 21.656], [2.307, 6.563, 19.612], [9.045, 2.943, 18.014], [1.034, 10.196, 17.953], [8.703, 8.263, 19.505], [7.394, 3.024, 21.66], [1.168, 6.254, 17.82], [10.197, 4.655, 18.26], [2.142, 6.511, 21.662], [3.392, 3.011, 23.247], [7.346, 8.268, 23.615], [7.65, 10.023, 19.521], [8.756, 4.733, 19.794], [8.641, 10.014, 23.24], [4.862, 10.01, 21.854], [0.728, 1.265, 22.14], [8.642, 3.013, 23.244], [1.097, 1.55, 16.027], [8.642, 6.514, 23.247], [3.391, 6.509, 23.249], [0.727, 8.264, 22.141], [4.535, 8.261, 23.672], [4.998, 1.284, 18.239], [4.54, 4.759, 23.674], [10.598, 4.484, 16.206], [5.976, 8.261, 22.144], [1.009, 8.219, 19.886], [4.864, 6.512, 21.861], [10.215, 1.316, 18.419], [2.094, 8.261, 23.617], [0.731, 4.764, 22.144], [6.249, 4.728, 20.013], [2.372, 10.002, 19.528], [9.786, 1.262, 23.665], [10.113, 10.015, 21.848], [3.676, 2.908, 17.873], [4.534, 1.256, 23.667], [2.144, 3.021, 21.66], [5.375, 1.19, 13.337], [1.096, 3.038, 18.157], [3.538, 8.296, 19.735], [5.003, 8.275, 18.285], [5.981, 4.764, 22.148], [5.624, 1.279, 16.243], [2.457, 2.996, 19.591], [5.907, 3.712, 13.073], [4.867, 3.014, 21.86], [2.14, 10.012, 21.658], [9.79, 4.762, 23.667], [5.976, 1.262, 22.142], [0.97, 4.862, 19.996], [2.015, 10.226, 16.056], [2.097, 4.764, 23.622], [4.731, 4.667, 16.23], [10.114, 6.514, 21.858], [5.097, 6.456, 14.841], [6.323, 9.945, 15.504], [9.022, 5.051, 14.785], [6.99, 5.419, 15.08], [4.158, 2.537, 11.402], [9.856, 1.623, 14.643], [8.961, 6.302, 17.863], [5.397, 9.048, 11.444], [2.285, 3.577, 16.054], [9.368, 7.935, 15.528], [3.53, 6.724, 17.762], [9.549, 7.095, 10.454], [6.235, 9.958, 18.017], [6.109, 6.49, 18.164], [6.074, 3.241, 15.169], [6.92, 1.988, 11.28], [5.206, 8.209, 16.238], [6.25, 8.3, 19.998], [3.686, 10.346, 14.922], [4.339, 7.604, 10.306], [10.025, 8.244, 17.701], [8.946, 10.261, 17.806]]}, "run_times": ["melt and quench of 2 cells with the learned potential PET-MAD, 64 runs (166 atoms): 2,122 to 6,489 s each on 4 vCPUs (AMD EPYC, Intel Xeon).", "r²SCAN relaxation, 128 runs (166 atoms): 437 to 18,633 s each on 16 vCPUs (AMD EPYC, Intel Xeon).", "HSE06 single point, 4 runs (166 atoms): 492 to 839 s each on 16 vCPUs (AMD EPYC)."]}